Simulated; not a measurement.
{"formula": "SiAs2", "space_group": "Pbam", "property": "pair of antisites", "of": {"defect": "As and Si on each other's sites", "charge": 0}, "method": {"name": "r²SCAN+rVV10 supercell, relaxed in a fixed cell", "program": "dft", "known_error": "It wasn't checked against measurement; in our tests larger cells changed it by up to 0.52 eV, and may change it by more where the two atoms aren't neighbours or leave their sites."}, "notes": ["Two nearby atoms of unlike elements, from among As and Si, were exchanged in a supercell of 72 atoms that repeats every 10.2 Å, and all atoms were relaxed in the fixed cell.", "Only the neutral defect was calculated, though in a crystal with a gap a charged one may cost less.", "An element's sites are numbered in the order in which the structure lists them.", "The remaining notes are on the crystal's structure and ground state.", "The gap in r²SCAN+rVV10 is typically 20 to 30% too narrow, by our tests."], "values": {"energy_to_exchange_two_nearby_atoms_eV": 1.27}, "structure": {"cell": {"a": 10.171, "b": 15.047, "c": 3.65}, "sites": [["Si", "4g", 0.0918, 0.1462, 0], ["Si", "4h", 0.1897, 0.7641, 0.5], ["As", "4g", 0.1671, 0.2942, 0], ["As", "4g", 0.2277, 0.5449, 0], ["As", "4h", 0.0472, 0.8896, 0.5], ["As", "4h", 0.0983, 0.6141, 0.5]], "relaxed_in": "r²SCAN+rVV10", "starting_structure": "a calculated one from the Materials Project"}, "ground_state": {"method": "r²SCAN+rVV10", "program": "dft", "energy_above_hull_meV_per_atom": 0, "magnetic_order": "none"}, "notes_on_the_results": {"notes": ["The cheapest pair is As4–Si2 (2.44 Å), whose exchange takes 1.27 eV.", "The mean distance to the atoms that were nearest to each site goes from 2.47 to 2.46 Å with Si on As4's site (3 As) and from 2.39 to 2.48 Å with As on Si2's site (3 As and 1 Si).", "The crystal's gap in r²SCAN+rVV10 is 1.17 eV, and the swap leaves no level deep in it, and no free electrons or holes.", "A learned potential (PET-OMat) gave DFT its first guesses, and found no other low minimum by pushing the atoms around this pair, leaving aside any in which it goes back. Also relaxed: As2–Si1 (2.39 Å), 0.07 eV higher; As3–Si2 (2.38 Å), 0.16 eV higher; As1–Si2 (2.38 Å), 0.21 eV higher; As3–Si1 (2.37 Å), 0.28 eV higher; As2–Si2 (3.79 Å), 0.28 eV higher; As1–Si1 (2.36 Å), 0.29 eV higher; As4–Si1 (3.67 Å), 0.41 eV higher."]}, "run_times": {"this_property": ["The learned potential PET-OMat, relaxations of a supercell with an antisite pair (72 atoms, 8 defect positions): 73 s on 16 vCPUs (AMD EPYC).", "r²SCAN+rVV10 relaxation in a fixed cell, 9 runs (72 atoms, 4 k-points): from 26 s (4 steps) to 52 s (6 steps) on 16 vCPUs (AMD EPYC), summing to 5.2 min.", "r²SCAN+rVV10 single point, 18 runs (72 atoms): from 32 s (4 k-points, spin-polarised) to 44 s (12 k-points) on 16 vCPUs, summing to 11 min.", "r²SCAN+rVV10 single point, 2 runs (24 atoms): 15 s (12 k-points) and 25 s (36 k-points) on 4 vCPUs (AMD EPYC).", "Together these used 4.7 vCPU-hours.", "Its runs, timed or not, include those on the perfect crystal."]}}